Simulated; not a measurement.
{"formula": "BaGe2As2", "space_group": "P4_2mc", "property": "Seebeck coefficient against doping and temperature", "of": {"carriers": "electrons"}, "method": {"name": "Boltzmann equation at a constant relaxation time, on HSE06's bands with spin–orbit coupling, as our own script fitted them to its levels and r²SCAN's", "program": "The DFT code and BoltzTraP2 26.3.1", "known_error": "In our tests on 16 doped crystals with gaps under 1 eV in r²SCAN, it missed 66 measured coefficients by 20 μV/K in the median, and nine in ten by under 70. Our checks add no k-points between the lines that a note describes, so a value can occasionally be off by several times what they show, above all where many bands cross near an edge, as in a supercell."}, "notes": ["Each mass is that of one parabolic band with as many electrons and the same conductivity or Seebeck coefficient. Those are of the electrons alone, and count the undoped crystal's own among them.", "The values without an axis are for grains of all orientations side by side.", "While one sign of carrier conducts, the coefficient depends on how the relaxation time changes with energy, and not on its length. The second set of values has scattering in proportion to the density of states, which in doped crystals missed measurements by more, nearly always falling short, and sometimes had the wrong sign.", "Doping only moves the Fermi level in the static crystal's bands, which is crude at 10²¹ per cm³. Phonon drag and polarons are left out, and whether the crystal can be so doped or so heated isn't calculated."], "caution": "Some of these results are doubtful; see the notes after them.", "structure": {"cell": {"a": 7.815, "c": 8.663}, "sites": [["Ba", "2a", 0, 0, 0], ["Ba", "2c", 0, 0.5, 0.023], ["Ge", "4e", 0.1633, 0.5, 0.6076], ["Ge", "4e", 0.3346, 0.5, 0.3673], ["As", "8f", 0.2307, 0.2457, 0.7555]], "relaxed_in": "r²SCAN+rVV10", "starting_structure": "a measured one from the Crystallography Open Database"}, "values": {"net_doping_per_cm3": [1e+18, 1e+19, 1e+20, 1e+21], "seebeck_coefficient_microvolt_per_K": {"300 K": [-462, -269, -112, -25], "600 K": [-569, -374, -192, -58], "900 K": [-349, -429, -244, -86]}, "seebeck_coefficient_with_scattering_by_density_of_states_microvolt_per_K": {"300 K": [-393, -204, -51, -10], "600 K": [-483, -295, -115, -26], "900 K": [121, -327, -167, -41]}, "seebeck_coefficient_by_axis_microvolt_per_K": {"a": {"300 K": [-464, -272, -116, -27], "600 K": [-574, -379, -197, -61], "900 K": [-393, -435, -249, -90]}, "c": {"300 K": [-453, -260, -98, -10], "600 K": [-545, -351, -167, -32], "900 K": [-164, -395, -214, -60]}}, "conductivity_over_relaxation_time_1e18_per_ohm_m_s": {"300 K": [0.091, 0.9, 8.1, 44], "600 K": [0.075, 0.75, 6.9, 42], "900 K": [0.1, 0.62, 5.8, 40]}, "conductivity_over_relaxation_time_by_axis_1e18_per_ohm_m_s": {"a": {"300 K": [0.11, 1.1, 9.9, 58], "600 K": [0.093, 0.92, 8.6, 56], "900 K": [0.12, 0.78, 7.4, 53]}, "c": {"300 K": [0.055, 0.54, 4.5, 16], "600 K": [0.041, 0.4, 3.5, 15], "900 K": [0.059, 0.29, 2.6, 13]}}, "undoped_seebeck_coefficient_microvolt_per_K": {"600 K": -12, "900 K": -6}, "undoped_seebeck_coefficient_with_scattering_by_density_of_states_microvolt_per_K": {"600 K": 462, "900 K": 330}, "undoped_seebeck_coefficient_by_axis_microvolt_per_K": {"a": {"600 K": -89, "900 K": -70}, "c": {"600 K": 212, "900 K": 189}}, "undoped_conductivity_over_relaxation_time_1e18_per_ohm_m_s": {"600 K": 0.0049, "900 K": 0.084}, "undoped_conductivity_over_relaxation_time_by_axis_1e18_per_ohm_m_s": {"a": {"600 K": 0.0054, "900 K": 0.095}, "c": {"600 K": 0.0037, "900 K": 0.062}}, "undoped_carriers_of_each_sign_per_cm3": {"600 K": 3e+16, "900 K": 6e+17}, "fermi_level_above_the_conduction_band_bottom_eV": {"300 K": [-0.07, 0.0, 0.09, 0.29], "600 K": [-0.21, -0.09, 0.05, 0.29], "900 K": [-0.36, -0.19, 0.0, 0.27]}, "conductivity_mass_in_electron_masses": {"300 K": [0.31, 0.31, 0.35, 0.64], "600 K": [0.37, 0.38, 0.41, 0.67], "900 K": [0.46, 0.46, 0.49, 0.71]}, "seebeck_mass_in_electron_masses": {"300 K": [0.78, 0.79, 0.89, 0.82], "600 K": [0.91, 0.92, 0.97, 0.98], "900 K": [0.98, 0.98, 1.0, 1.0]}, "highest_power_factor_over_relaxation_time_1e10_W_per_m_K2_s": {"300 K": 10, "600 K": 27, "900 K": 41}, "doping_at_that_power_factor_per_cm3": {"300 K": 2e+20, "600 K": 2e+20, "900 K": 3e+20}, "seebeck_coefficient_at_that_power_factor_microvolt_per_K": {"300 K": -86, "600 K": -148, "900 K": -164}, "with_a_coefficient_of_at_least_100_microvolt_per_K": {"highest_power_factor_over_relaxation_time_1e10_W_per_m_K2_s": {"300 K": 10}, "doping_at_that_power_factor_per_cm3": {"300 K": 1e+20}, "seebeck_coefficient_at_that_power_factor_microvolt_per_K": {"300 K": -100}}, "gap_of_these_bands_eV": 0.69}, "ground_state": {"method": "r²SCAN+rVV10", "program": "dft", "energy_above_hull_meV_per_atom": 0, "magnetic_order": "none"}, "notes_on_the_results": {"notes": ["The bands are r²SCAN's, corrected by a fit to HSE06's own levels at 34 k-points. Near the edges the fit misses a point that is left out of it by about 5 meV, on average.", "The bands have a gap of 0.69 eV, against a gap of 0.42 eV in r²SCAN with spin–orbit coupling. HSE06 was made self-consistent on a thin k-mesh, which can widen a narrow gap by about 0.05 eV.", "Within 0.3 eV of their bottom, the conduction bands have minima at a point near k = (0.29, 0, 0) (4 valleys), at a point near k = (0.5, 0, 0.33) (4 valleys, 0.15 eV higher) and at Γ (one valley, 0.20 eV higher). Here k is in the reciprocal axes of the conventional cell. Valleys with a barrier of under 15 meV between them count as one. Where two bands cross, the interpolation can make the crossing look like a valley.", "The sums count the calculated bands' states within 1.2 eV of the band edges, with BoltzTraP2's limit on the Fermi function's argument (fd._FD_XMAX) set to 60. For the second set, our script finds the mean squared velocity at each energy in bins of 0.005 meV, on up to eight randomly shifted k-meshes.", "BoltzTraP2 interpolated the bands from 319 k-points that symmetry leaves distinct, and misses further points near the edges by about 2 meV. The crystal's lattice planes lie up to 8.7 Å apart, so each k-point near a band edge was put on a line of 20 across the zone, at right angles to those planes. As a check, the sums were repeated with lines of half as many, and with a Fourier series that is smoother from one line to the next, each time with other random shifts. That changes the given tables of Seebeck coefficients and conductivities by 2% or less, with a coefficient's size taken as at least 86 μV/K and at most 500.", "The undoped crystal's own electrons and holes change the coefficient by 10 μV/K or more up to 10¹⁸ per cm³ at 900 K, and the second set's often at heavier doping and lower temperature too. Those values hang on the gap, and on giving electrons and holes the same relaxation time.", "The undoped values hang on the gap, and the coefficient above all on the assumption that electrons and holes have the same relaxation time. At 600 and 900 K the two sets disagree even in its sign, so the bands alone don't settle it. At 600 K they hold only for a perfect crystal, since a real one's defects can outnumber so few carriers. At 300 K so few carriers cross the gap that they aren't given.", "The highest power factor is sought among the dopings of 10¹⁷ to 10²¹ per cm³ that give the coefficient the carriers' own sign, and leave the Fermi level within 0.5 eV of the gap. At 300 K its coefficient is under 100 μV/K in size, so the carriers' own conduction of heat would leave a poor thermoelectric.", "The remaining notes are on the crystal's structure and ground state.", "In r²SCAN+rVV10, a gap as narrow as this crystal's is often half the real one, or less."]}, "run_times": {"this_property": ["r²SCAN single point, 2 runs (20 atoms): 18 s (3×3×3 k-mesh) and 43 s (5×5×5 k-mesh) on 4 vCPUs (AMD EPYC).", "r²SCAN single point with band energies, 2 runs (20 atoms, 48 k-points): 18 s (bands at 16 k-points) and 30 s (bands at 46 k-points) on 16 vCPUs (AMD EPYC).", "r²SCAN+SOC single point with band energies, 7 runs (20 atoms, 36 k-points): from 30 s (bands at 4 k-points) to 1.8 min (bands at 40 k-points) on 16 vCPUs (AMD EPYC), summing to 8.2 min.", "Gaussian-process model of a hybrid's correction to the bands, 3 runs: 1 to 2 s each on 4 vCPUs (Intel Xeon), summing to 5 s.", "HSE06+SOC single point with band energies, 5 runs (20 atoms, 8 k-points, bands at 6 k-points, light settings): 1.9 to 3.6 min each on 32 vCPUs (AMD EPYC), summing to 14 min.", "r²SCAN+SOC single point with band energies, 3 runs (20 atoms, 36 k-points, bands at 56 k-points): 1.8 to 11 min each on 16 vCPUs (Intel Xeon), summing to 18 min.", "BoltzTraP2, band interpolation and Boltzmann transport, 3 runs (20 atoms, 22 bands): from 15 s to 22 s (both of those: 319 irreducible k-points) on 4 vCPUs (AMD EPYC), summing to 53 s.", "BoltzTraP2, band interpolation and search for valleys (20 atoms, 22 bands, 157 irreducible k-points): 3 s on 4 vCPUs (AMD EPYC).", "Together these used 15 vCPU-hours."]}}